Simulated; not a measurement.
{"formula": "Co4Nb2O9", "space_group": "P-3c1", "property": "relaxed structure and ground state", "method": {"name": "PBEsol", "program": "dft", "in_general": "The crystal is relaxed with density functional theory in a plane-wave PAW code, using PBEsol, a GGA functional, with spin. DFT starts from a learned potential's guess (PET-MAD or PET-OMat) where that lies near the starting structure, and from the starting structure too where the guess goes far. A few collinear magnetic orders are tried wherever a moment survives, and the relaxation keeps the starting symmetry unless such an order lowers it. All this is at 0 K, for perfectly ordered crystals, without zero-point energy, spin–orbit coupling, a Hubbard U or long-range dispersion forces.", "caveats": ["The ground state's runs didn't search the filling of the open d or f shell, so a state of lower energy, perhaps with a gap, may have been missed."]}, "structure": {"cell": {"a": 5, "c": 14.139}, "sites": [["Co", "4d", "1/3", "2/3", 0.0057], ["Co", "4d", "1/3", "2/3", 0.3201], ["Nb", "4c", 0, 0, 0.1452], ["O", "6f", 0.3043, 0, 0.25], ["O", "12g", 0.0098, 0.3438, 0.9178]], "relaxed_in": "PBEsol", "starting_structure": "a measured one from the Crystallography Open Database", "before_relaxation": {"space_group": "P-3c1", "cell": {"a": 5.174, "c": 14.146}, "sites": [["Co", "4d", "1/3", "2/3", 0.0138], ["Co", "4d", "1/3", "2/3", 0.307], ["Nb", "4c", 0, 0, 0.1422], ["O", "6f", 0.2876, 0, 0.25], ["O", "12g", 0.0235, 0.3414, 0.9153]]}}, "values": {"volume_Å3_per_atom": 10.2, "density_g_per_cm3": 6.14, "formation_energy_eV_per_atom": -1.603, "band_gap_eV": 0.0, "magnetic_order": "antiferromagnetic", "net_spin_moment_μB_per_formula_unit": 0.0, "largest_atomic_spin_moment_μB": 2.26}, "measured": ["Measured at 297 K: a = 5.174 Å and c = 14.146 Å (Acta Crystallographica E, 2006; COD 2208889). The relaxed volume is 6.7% smaller. In the measured cell, the relaxed fractional coordinates put every atom within 0.19 Å of its measured place."], "notes_on_the_results": {"notes": ["Relaxed Co₄Nb₂O₉: space group P-3c1, 30 atoms in the primitive cell, 10.20 Å³ per atom, 6.14 g/cm³", "Neighbours: Co1 has 6 O (3 at 2.01 and 3 at 2.04 Å) [CoO₆ octahedron, angles 87 to 94°]. Co2 has 6 O (3 at 2.01 and 3 at 2.13 Å) [CoO₆ octahedron, angles 82 to 98°]. Nb has 6 O (3 at 1.91 and 3 at 2.12 Å) [NbO₆ octahedron, uneven bonds, angles 77 to 100°]. O1 has 2 Co at 2.01 Å and 2 Nb at 2.12 Å. O2 has 1 Nb at 1.91 Å and 3 Co (1 at 2.01, 1 at 2.04 and 1 at 2.13 Å). The shortest Co–Co distance is 2.62 Å, Co–Nb 2.93 Å and Nb–Nb 2.96 Å.", "Formation energy: −1.603 eV per atom, from ferromagnetic hcp Co (space group P6_3/mmc), bcc Nb (space group Im-3m) and O₂ molecules.", "Magnetism: antiferromagnetic, with no net moment. Spins are parallel out to 2.62 Å, and opposed in 2/3 of the Co1–Co1 pairs at 2.89 Å and in 2/3 of the Co2–Co2 pairs at 3.50 Å. The spins form alternating (110) layers, 2.5 Å apart. The moments within atomic spheres, whose radii are about 0.4 of each atom's shortest bond and so grow with it, are Co1 ±2.26; Co2 ±2.18; O1 ±0.12 and 0.00; O2 ±0.14 and ±0.05 μB.", "This is the lowest state found from 58 collinear starts. On the structure relaxed from parallel spins, rougher runs with fewer k-points give the states these energies in meV per Co, by the share of pairs that are opposed: none of Co1–Co2 at 2.70 Å, 1/3 of Co1–Co1 at 2.91 Å, 2/3 of Co2–Co2 at 3.46 Å and 1/3 of Co1–Co2 at 3.83 Å, −16.6; this order (none of Co1–Co2 at 2.70 Å, 2/3 of Co1–Co1 at 2.91 Å, 2/3 of Co2–Co2 at 3.46 Å and 2/3 of Co1–Co2 at 3.83 Å), −15.2; none of Co1–Co2 at 2.70 Å, 2/3 of Co1–Co1 at 2.91 Å, 1/3 of Co2–Co2 at 3.46 Å and 2/3 of Co1–Co2 at 3.83 Å, −14.1; parallel, 0; all of Co1–Co2 at 2.70 Å, none of Co1–Co1 at 2.91 Å, all of Co2–Co2 at 3.46 Å and all of Co1–Co2 at 3.83 Å, +28. With each relaxed and with the full k-points, this state lies 39 meV per Co below parallel spins. The order that is lowest in the list ends 7.7 meV per Co above this one. The list leaves out further states, from −12.0 up.", "This order strains the crystal by up to 1.4% and shifts atoms by up to 0.06 Å, which is averaged out in the structure above. Before that averaging, Co2 has 6 O at 1.98 to 2.16 Å; Co1 has 6 O at 1.99 to 2.05 Å.", "Band gap (PBEsol): none, so it is a metal. The density of states at the Fermi level, averaged over about 0.1 eV, is 0.75 per eV per atom."]}, "run_times": {"this_calculation": ["The learned potential PET-OMat, first guess at the structure, which DFT may not use (30 atoms): 7 s on 4 vCPUs (Intel Xeon).", "PBEsol single point, 14 runs (30 atoms): from 11 s (36 k-points, spin-polarised) to 57 s (72 k-points, spin-polarised, light settings) on 4 vCPUs, summing to 7.3 min.", "PBEsol single point, 52 runs (spin-polarised): from 5 s (30 atoms, 72 k-points, light settings) to 2.0 min (60 atoms, 200 k-points) on 16 vCPUs, summing to 17 min.", "PBEsol relaxation, 6 runs: from 14 s (30 atoms, 144 k-points, 7 steps) to 67 s (60 atoms, 60 k-points, spin-polarised, 8 steps) on 16 vCPUs, summing to 3.9 min.", "PBEsol single point with band energies (60 atoms, 200 k-points, bands at 128 k-points, spin-polarised): 3.9 min on 16 vCPUs (AMD EPYC).", "Together these used 7.2 vCPU-hours."]}}